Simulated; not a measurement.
{"formula": "Nb14InSn", "space_group": "Cmmm", "property": "optical response and colour of a metal", "method": {"name": "r²SCAN", "program": "dft", "known_error": "In our tests on 21 metals, its reflectance near 633 nm missed the measured one by 4 percentage points in the median, but by 19 to 28 in copper, TiN and AuAl₂, and in an earlier test by 38 in VN."}, "notes": ["The spectrum is that of independent particles, without local fields or spin–orbit coupling. The free electrons' damping isn't calculated, but taken as 0.1 eV. The transitions between bands are smeared by 0.1 eV, and their lifetimes, which would smooth peaks and dips, are left out.", "A reflectance is a flat surface's at normal incidence, and the colour is that of its mirror reflection in daylight. They and ε are means over polarisations. The film is free-standing and has that mean ε, and the sunlight is AM1.5G. The sphere is far smaller than the wavelength, and a value for a range is a mean over photon energy.", "The lowest plasmon is taken as the first energy at which ε₁ rises through zero with an ε₂ under 2, or under 5 if that zero is sharp. The strongest peak of energy loss can lie far higher. Over 8 eV ε₁ often grazes zero, so the plasmon can be many eV wide, and another zero could have counted. Its energy hasn't been tested against measurement."], "values": {"unscreened_plasma_energy_of_free_electrons_eV": 4.55, "least_unscreened_plasma_energy_over_polarisations_eV": 3.89, "polarisation_of_plasmon_and_onset": "along a", "lowest_plasmon_eV": 20.28, "interband_onset_eV": null, "reflectance_percent": {"450 nm": 53, "550 nm": 58, "633 nm": 65, "650 nm": 65}, "permittivity_at_633_nm": {"ε1": -8.8, "ε2": 26}, "interband_ε2": {"0.5 eV": 93, "0.75 eV": 58, "1 eV": 47, "1.25 eV": 42, "1.5 eV": 38, "2 eV": 24, "3 eV": 17, "5 eV": 14}, "plasmonic_quality_−ε1/ε2_at_633_nm": 0.34, "colour_CIELAB": {"L*": 81, "a*": 3, "b*": 5, "C*": 6}, "sunlight_absorbed_by_an_opaque_piece_percent": 35, "daylight_through_a_10_nm_film_percent": 20, "width_of_hyperbolic_range_eV": 0.0, "absorption_of_a_small_sphere_in_water_um2_per_um3": {"400 to 700 nm": 13, "700 to 1350 nm": 3.6}, "mean_interband_ε2_from_800_to_2500_nm": 51}, "structure": {"cell": {"a": 6.878, "b": 9.279, "c": 9.215}, "sites": [["Nb", "2a", 0, 0, 0], ["Nb", "2b", 0.5, 0, 0], ["Nb", "4e", 0.25, 0.25, 0], ["Nb", "4f", 0.25, 0.25, 0.5], ["Nb", "8n", 0, 0.2493, 0.2566], ["Nb", "8o", 0.2501, 0, 0.2398], ["In", "2c", 0.5, 0, 0.5], ["Sn", "2d", 0, 0, 0.5]], "relaxed_in": "r²SCAN", "starting_structure": "a calculated one from the Alexandria database"}, "ground_state": {"method": "r²SCAN", "program": "dft", "energy_above_hull_meV_per_atom": 28, "magnetic_order": "none"}, "notes_on_the_results": {"notes": ["The free electrons' plasma energy is 4.55 eV (5.6 along a, 3.9 along b and 3.9 along c). The plasmon is given for light polarised along a, where the crystal conducts best. That polarisation's ε₁ first rises through zero at 2.91 eV, but with an ε₂ of 16 that is too damped to count as a plasmon. The lowest zero that is sharp, or has little loss, is the plasmon at 20.28 eV.", "For light polarised along a, the ε₂ of the transitions between bands is already over 1 at 0.3 eV, the lowest energy that is looked at, so no onset is given. A clear window, in which it stays under 1 just above the plasmon, is looked for only where the plasmon lies under 5 eV.", "At 633 nm, depending on the polarisation, it reflects 67% along a, 64% along b and 64% along c, a contrast of 3 points.", "The absorption of a small sphere of it in water has no strong, clear peak between 0.5 and 5 eV, but rises to 36 μm² per μm³ by 5 eV. The sphere's plasmon needs ε₁ near −3.5 and a small ε₂.", "From 3.21 eV to 4.11 eV, ε₁ is negative for one polarisation and positive for another, and that is the widest of several such stretches. But to count as hyperbolic it has to be larger in size than ε₂ in both, and no such range is 0.05 eV wide. Within that stretch it comes nearest at 3.84 eV, where ε is 0.74 + 18i along a, 1.4 + 16i along b and −1.4 + 17i along c."]}, "run_times": {"this_property": ["r²SCAN single point with independent-particle optics (16 atoms, 240 k-points, 120-point k-mesh for the optics, 265 bands, k·p interpolation between the k-points): 2.2 min on 16 vCPUs (Intel Xeon)."]}}